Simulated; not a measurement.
{"formula": "LiTl3Zr3S8", "space_group": "R-3m", "property": "refractive index and optical absorption", "method": {"name": "r²SCAN by independent particles, moved to HSE06's gap, without excitons, local fields, phonons or spin–orbit coupling", "program": "dft", "known_error": "In our tests on 54 crystals with direct gaps over 1.2 eV, it missed the refractive index measured below the gap by 3% on average, while Abbe numbers were about a quarter too high, and absorption near the edge was often only half the measured."}, "notes": ["If p, d or f levels of Tl form a band edge, spin–orbit coupling mixes them, which can brighten a weak or forbidden transition, though not one that parity forbids, and can shrink the spread between polarisations.", "The onsets share the error of HSE06's gap. In our tests on 150 semiconductors to which it gave 1 to 4 eV, HSE06 missed the measured gap by 0.3 eV on average, and was up to about 1 eV too narrow in ionic ones.", "Coordinates of k are in the reciprocal axes of the conventional cell."], "caution": "Some of these results are doubtful; see the notes after them.", "structure": {"cell": {"a": 7.512, "c": 22.462}, "sites": [["Li", "3a", 0, 0, 0], ["Tl", "9d", 0.5, 0, 0.5], ["Zr", "9e", 0.5, 0, 0], ["S", "6c", 0, 0, 0.2681], ["S", "18h", 0.1608, 0.8392, 0.6039]], "relaxed_in": "r²SCAN", "starting_structure": "a calculated one from the Alexandria database"}, "values": {"refractive_index_at_long_wavelengths": 2.86, "electronic_permittivity": 8.18, "refractive_index_at_589_nm": 3.16, "refractive_index_at_589_nm_by_polarisation": {"across c": 3.06, "along c": 3.34}, "birefringence_at_long_wavelengths": 0.015, "birefringence_at_589_nm": 0.277, "abbe_number": null, "onset_of_direct_absorption_at_1_per_μm_eV": 1.66, "onset_above_band_gap_eV": 0.26, "onset_of_direct_absorption_at_10_per_μm_eV": 2.05, "direct_absorption_at_589_nm_per_μm": 10, "efficiency_of_an_ideal_solar_cell_0.5_μm_thick_by_direct_absorption_percent": 24.9}, "ground_state": {"method": "r²SCAN", "program": "dft", "energy_above_hull_meV_per_atom": 45, "magnetic_order": "none"}, "notes_on_the_results": {"notes": ["Every transition is moved up by 0.40 eV, which makes the least direct gap 1.40 eV, as in HSE06. That is also its band gap.", "The transition across r²SCAN's least direct gap, at the zone-boundary point k = (0, 0, 1.5), is weak: its Kane energy 2|p|²/m is 0.17 eV, as a mean over polarisations (0.25 across c and 0.00 along c). That is summed over the 2 transitions within about 0.03 eV of the lowest. The first transition at that point whose mean Kane energy is 1 eV or more lies 0.75 eV higher.", "Some polarisation reaches 1 per μm at 1.63 eV, and at 1.85 eV all of them do, a spread of 0.23 eV. By axis, it is first reached at 1.85 eV across c and 1.63 eV along c.", "Up to 8 eV, the mean ε₂, smoothed by 0.1 eV, has peaks of 12 at 3.5 eV and 10 at 5.6 eV.", "Light of 589 nm lies above the direct gap, so the index there is the real part of a complex one, which we haven't tested and which can change fast with the wavelength. The mean index rises by 0.0115 from 656 to 486 nm, for an Abbe number of 187.1, which doesn't count, since the crystal absorbs at or near those wavelengths.", "Sunlight (AM1.5G) offers 32.7 mA/cm² above the band gap of 1.40 eV, of which a film 500 nm thick on a mirror, with no reflection at its front, absorbs 24.6. With only the radiative loss of a perfect absorber with that gap, a film's efficiency would be 24.9%.", "The remaining notes are on the crystal's structure and ground state.", "Without spin–orbit coupling, a narrow gap in r²SCAN of a compound of Sb, Te, Hg or Tl can be too wide as well as too narrow."]}, "run_times": {"this_property": ["HSE06 single point with band energies (15 atoms, 50 k-points, bands at 3 k-points): 28 s on 16 vCPUs (Intel Xeon).", "r²SCAN single point with independent-particle optics (15 atoms, 4×4×4 k-mesh, 146 bands, k·p interpolation between the k-points): 85 s on 4 vCPUs (Intel Xeon).", "r²SCAN single point with independent-particle optics (15 atoms, 4×4×4 k-mesh, 1 k-point for the optics, 38 empty bands): 28 s on 4 vCPUs (Intel Xeon).", "Together these used 15 vCPU-minutes."]}}